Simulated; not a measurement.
{"formula": "C6H4Br5Mo2S4", "space_group": "R-3", "property": "relaxed structure and formation energy", "method": {"name": "r²SCAN+rVV10", "program": "dft", "known_error": "On molecular and organic crystals with hydrogen in our tests, none with a Hubbard U, it put 14 formation energies 0.1 eV per atom below their measured enthalpies, and made volumes 5% too small, on average. Its competing phases and elements may have used any of our builds. Put on one zero, their energies agreed within 0.13 meV per atom in nine of ten, but about one magnetic run in fifty ended in another state."}, "notes": ["In our tests the cohesive energies of 22 transition metals missed by 0.4 eV per atom on average, and a compound carries its elements' errors in proportion.", "The cohesive energy is relative to free atoms, and not to free molecules.", "An organic compound can lie far above the hull and still keep, since its bonds change only over high barriers.", "The groups are judged by their atoms' distances, and leave out bonds to metals.", "A label such as C1 counts that element's sites, in the structure's order.", "Our list of phases has no other structure of this formula, so none was compared.", "Its gap is called direct or indirect in the zone of the magnetic cell, which is twice as large as the crystal's primitive cell and folds its bands.", "r²SCAN+rVV10 can choose the wrong magnetic order, or give one to a crystal that really has none."], "caution": "Some of these results are doubtful; see the notes after them.", "structure": {"cell": {"a": 16.845, "c": 14.722}, "sites": [["Mo", "18f", 0.0012, 0.0903, 0.4272], ["C", "18f", 0.0329, 0.4867, 0.5011], ["C", "18f", 0.0326, 0.8434, 0.1374], ["C", "18f", 0.0512, 0.7913, 0.1927], ["H", "18f", 0.0262, 0.5489, 0.8873], ["H", "18f", 0.0818, 0.9111, 0.1132], ["S", "18f", 0.0198, 0.3925, 0.4424], ["S", "18f", 0.0797, 0.2002, 0.8956], ["Br", "3a", 0, 0, 0], ["Br", "6c", 0, 0, 0.2817], ["Br", "18f", 0.0019, 0.1808, 0.572], ["Br", "18f", 0.0042, 0.2173, 0.324]], "relaxed_in": "r²SCAN+rVV10", "before_relaxation": {"source": "a measured one from the Crystallography Open Database", "space_group": "R-3", "cell": {"a": 16.809, "c": 14.753}, "sites": [["Mo", "18f", 0.0005, 0.0907, 0.4269], ["C", "18f", 0.0329, 0.4868, 0.5009], ["C", "18f", 0.0325, 0.844, 0.1383], ["C", "18f", 0.0513, 0.7925, 0.1932], ["H", "18f", 0.0323, 0.5516, 0.8819], ["H", "18f", 0.0819, 0.9057, 0.1173], ["S", "18f", 0.0203, 0.3931, 0.4417], ["S", "18f", 0.0799, 0.2002, 0.8953], ["Br", "3a", 0, 0, 0], ["Br", "6c", 0, 0, 0.2839], ["Br", "18f", 0.0008, 0.1792, 0.5715], ["Br", "18f", 0.0029, 0.2169, 0.3241]]}}, "values": {"formation_energy_eV_per_atom": -0.155, "energy_above_hull_meV_per_atom": 237, "cohesive_energy_eV_per_atom": 4.31, "band_gap_eV": 0.45, "gap_is_direct": false, "least_direct_gap_eV": 0.47, "density_g_per_cm3": 3.29, "volume_Å3_per_atom": 19.14, "magnetic_order": "antiferromagnetic", "kind_of_order_is_decided_in_this_method": true, "net_moment_μB_per_formula_unit": 0.0, "covalent_groups_of_non_metals_per_formula_unit": {"C6H4S4": 1}, "dimensions_of_bonding": 0, "is_polar": false, "nearest_neighbours_Å": {"C–H": 1.08, "C–C": 1.34, "C–S": 1.72, "Mo–Br": 2.6, "H–Br": 3.0}, "neighbours": {"Mo": "5 Br (1 at 2.60, 3 at 2.62 and 1 at 2.63 Å) and 4 Mo at 2.62 Å", "C1": "1 C at 1.39 Å and 2 S at 1.72 Å", "C2 and C3": "1 H at 1.08 Å, 1 C at 1.34 Å and 1 S at 1.72 Å (C–C–S 117°)", "H1 and H2": "1 C at 1.08 Å", "S1 and S2": "2 C at 1.72 Å (95° apart)", "Br1": "6 H at 3.00 Å", "Br2 and Br3": "3 Mo at 2.62 to 2.63 Å", "Br4": "1 Mo at 2.60 Å"}, "lowest_mixture_of_other_formulas": [{"formula": "HBr", "space_group": "Cmc2_1", "share_of_atoms": 0.381, "formation_energy_eV_per_atom": -0.264, "structure_is_from": "the Materials Project"}, {"formula": "C", "share_of_atoms": 0.286}, {"formula": "MoS2", "space_group": "P6_3/mmc", "share_of_atoms": 0.238, "formation_energy_eV_per_atom": -0.991, "structure_is_from": "the Materials Project"}, {"formula": "MoS2Br3", "space_group": "P2_1/c", "share_of_atoms": 0.095, "formation_energy_eV_per_atom": -0.588, "structure_is_by_analogy": true}], "energy_above_that_mixture_meV_per_atom": 237}, "measured": ["Measured at 100 K: a = 16.809 Å and c = 14.753 Å (Journal of Materials Chemistry C, 2015; COD 7234497). The relaxed volume is 0.2% larger. In the measured cell, the relaxed fractional coordinates put every atom but H within 0.04 Å of its measured place, and every H within 0.12 Å. A measured place of H is often rough, above all where it was found with X-rays, which hardly see H and put it too near the atom that it is bonded to.", "Measured: volume 19.10 Å³/atom (100 K, diffraction).", "Measured: volume 19.50 Å³/atom (300 K, diffraction)."], "notes_on_the_results": {"notes": ["DFT reaches this structure both by itself and after a learned potential has taken the relaxation's first steps. No distortion of lower symmetry was looked for, except any that an order of spins or orbitals brings, so the crystal may be unstable against one.", "The hull is built from a list of measured and predicted phases of these elements, in the same method. Most of those were relaxed by a learned potential and then loosely by DFT, which in a few left the potential's cell as it was. Unlike the crystal, the competing phases and elements weren't searched for opposed orders of spins that no one atom holds, which could lower some of them.", "Through its 5 Br, Mo shares edges with 4 Mo. That count leaves out C and S.", "The strongest bonds, judged by their lengths, form separate Mo₆Br₁₄ and C₆H₄S₄ groups and single Br atoms, and the shortest contact between those is H–Br at 2.98 Å. Between atoms other than H it is S–Br at 3.32 Å.", "The formation energy is relative to bcc Mo, graphite, H₂ molecules, orthorhombic S₈ and solid Br₂.", "Each spin is spread over several atoms or lies between them. The spin density's absolute value adds up to 1.12 μB per formula unit, and the moments within atomic spheres, without their signs, to 0.34. The state that counts as parallel spins has a net moment of 1.00 μB per formula unit.", "In r²SCAN+rVV10, a gap as narrow as this crystal's is often half the real one, or less."]}, "run_times": {"relaxation_and_ground_state": ["The learned potential PET-MAD, first guess at the structure, which DFT may not use (63 atoms): 41 s on 4 vCPUs (AMD EPYC).", "r²SCAN+rVV10 single point, 7 runs (63 atoms): from 15 s (3×3×3 k-mesh, light settings) to 59 s (4×4×4 k-mesh, spin-polarised) on 16 vCPUs, summing to 4.4 min.", "r²SCAN+rVV10 relaxation, 6 runs (63 atoms): from 42 s (54 k-points, 2 steps) to 2.1 min (3×3×3 k-mesh, spin-polarised, 9 steps) on 16 vCPUs (Intel Xeon), summing to 7.8 min.", "r²SCAN+rVV10 single point, 5 runs (63 atoms, 2×2×2 k-mesh, spin-polarised, light settings): 1.8 to 3.4 min each on 4 vCPUs (Intel Xeon), summing to 13 min.", "r²SCAN+rVV10 single point, 14 runs (126 atoms, spin-polarised): from 44 s (4 k-points, light settings) to 22 min (32 k-points) on 16 vCPUs (Intel Xeon), summing to 87 min.", "r²SCAN+rVV10 relaxation (126 atoms, 32 k-points, spin-polarised, 4 steps): 14 min on 16 vCPUs (Intel Xeon).", "r²SCAN+rVV10 single point with band energies, 2 runs (126 atoms, 32 k-points, spin-polarised): 49 min (bands at 68 k-points) and 57 min (bands at 61 k-points) on 16 vCPUs (Intel Xeon).", "Together these used 59 vCPU-hours."]}}